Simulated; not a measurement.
{"fragment": "Co(CH3CH(CH3)NCHCNCH(CH3)CH3)(iPr-dad)", "formula": "CoC16H31N4", "abbreviations": {"iPr-dad": "1,4-diisopropyl-1,4-diazabutadiene, C8H16N2"}, "face": "CoSi(100)", "about": "Part of a network of reactions for the thermal atomic layer deposition of CoSi on itself. The slab was cut from the crystal at rev-vdW-DF2's lattice (a = 4.419 Å), and is 7.5 Å thick, with its lowest 50% of atoms held and Co and Si outermost. In rev-vdW-DF2 it had the lowest surface energy, by only 1 to 3%, of 29 endings of 6 low-index faces that aren't polar, each in its smallest cell, at chemical potentials midway between those of the film's equilibria with its two neighbouring solids. In rev-vdW-DF2's tests of this slab with Cl, CO and an adatom, a finer k-mesh than the energies' moved an energy of adsorption by up to 0.008 eV (0.5%), a wider cell (where the site was the same) by 0.005 eV (0.3%), and more held layers by 0.01 eV (0.7%), where the percentages are of those energies' mean size. The clean slab has no moment in rev-vdW-DF2, but r²SCAN+rVV10 has a magnetic state that is 20 meV an atom lower, which isn't used.", "method": "Plane-wave PAW DFT. rev-vdW-DF2 made the structures and vibrations, from starts that learned potentials proposed, and r²SCAN+rVV10, optB88-vdW and RPBE are single points on those structures. optB88-vdW is close kin to rev-vdW-DF2, so their agreement shows little, and RPBE has no dispersion, so it binds large fragments too weakly. A star marks what is adsorbed. Each fragment is alone in its cell on a clean face, where a film that grows is crowded and rough. Energies are electronic, with no zero-point energy unless they say so. The slab is Co64Si64, with its lowest 64 atoms held, in a cell of 1.56 nm² by 25 Å, with a dipole correction. Its k-mesh is 2×2 shifted for structures and 2×2 shifted for energies, which are extrapolated from a Gaussian smearing of 0.2 eV. Each energy had a search for lower electronic states. rev-vdW-DF2's also tested for a magnet, and the other methods have spin only where it found one. Free molecules and solids were relaxed in rev-vdW-DF2 too, in cells and meshes of their own, and each method has one cutoff for them and the slab. Atoms count as bonded within 1.22 times the sum of their covalent radii plus 0.1 Å, and hollows of different stacking aren't told apart. Wavenumbers are with the slab held still, so by the reduced mass the stretch of a bond to one of its atoms is too low, by up to about half where that atom is much the lighter.", "search": "The learned potential PET-MAD relaxed 112 starts, which were made by docking it at random sites. It then tried 96 changes to the lowest. Another learned potential relaxed 144 more starts. DFT relaxed 5 of the proposed structures. Its state came from none of those searches' starts, but from a second search or a saddle's descent.", "known_errors": ["Against 9 binding energies of H, O and small molecules on Ru, Rh and Ir, derived from measurements, the mean absolute error was 0.33 eV (29% of the mean size) in rev-vdW-DF2, 0.49 (43%) in r²SCAN+rVV10, 0.33 (29%) in optB88-vdW and 0.29 (25%) in RPBE. In rev-vdW-DF2, all of them were too strong. RPBE's error is mostly that of NH₃ and two alkanes, which it binds too weakly or not at all. In rev-vdW-DF2, 7 differences between them of over 0.2 eV (0.61 on average) were 25% off, and 100% had the right sign. So rev-vdW-DF2 missed our pass mark (0.2 eV and 25%, with differences under 50% off and 85% right in sign). Trends between faces are barely tested. No measured case had a halogen, a precursor or a large ligand, or was on Mo or a compound.", "In all 26 whole reactions that were checked against tabulated enthalpies (of metal halides, carbonyls and RuO₄), all four methods put the way from the gaseous precursor to the film too far uphill, by a mean 1.6 to 1.9 eV a molecule (47% to 57% of the mean size). Their spread doesn't show this error, and how it's shared among the steps is unknown.", "A random 75 early fragments were searched again, about three times as hard and from another seed. In rev-vdW-DF2 that found a state over 0.1 eV lower (3% of a mean formation energy) in 6 of them, by at most 0.8 eV. The larger ones among them had had about 50 to 65 starts on PET-MAD, where later ones have 112."], "first_starts_that_became_something_else_on_PET-MAD": {"Co(CH3CH(CH3)NCCNCH(CH3)CH3)(iPr-dad)* + H*": 3, "Co(CH3CH(CH3)NCH)(CH3CH(CH3)NC)(iPr-dad)*": 2, "Co(CH3CH(CH3)NCHCNCH(CH3)CH3)2* + H*": 2, "CoH(CH3CH(CH3)NCHCNCH(CH3)CH3)2*": 1, "others": 3}, "formation_energy_eV": {"reaction": "Co(solid) + 16 CH4(g) + 4 NH3(g) → Co(CH3CH(CH3)NCHCNCH(CH3)CH3)(iPr-dad)* + 22.5 H2(g)", "rev-vdW-DF2": 12.01, "r²SCAN+rVV10": 13.91, "optB88-vdW": 11.63, "RPBE": 19.09, "range": "7.46 eV, 53% of their mean size (2.28 eV without RPBE)", "signs": "agree"}, "in_rev-vdW-DF2": {"bonded": "Co to 3 Co and 2 Si; N to 1 Co and 1 Si; N to 1 Co (×3); C to 1 Si", "bonds_to_the_slab_Å": {"Co1–Si(s)": [2.29, 2.31], "Co1–Co(s)": [2.61, 2.63, 2.68], "N12–Si(s)": [1.82], "N12–Co(s)": [2.16], "N17–Co(s)": [1.91], "N38–Co(s)": [1.94], "C39–Si(s)": [1.89], "N42–Co(s)": [1.95]}, "own_bonds_Å": {"C2–C6": 1.52, "C6–C8": 1.53, "C6–N12": 1.51, "Co1–C13": 2.01, "N12–C13": 1.48, "Co1–C15": 2.01, "C13–C15": 1.45, "C15–N17": 1.36, "N17–C18": 1.49, "C18–C20": 1.52, "C18–C24": 1.53, "C28–C32": 1.53, "C32–C34": 1.52, "Co1–N38": 2.04, "C32–N38": 1.48, "Co1–C39": 2.02, "N38–C39": 1.38, "C39–C40": 1.43, "C40–N42": 1.32, "N42–C43": 1.49, "C43–C45": 1.53, "C43–C49": 1.53}, "bader_charge_e": -1.91, "bader_charges_e": {"Co1": 0.27, "C2": 0.01, "C6": 0.31, "C8": 0.02, "N12": -1.29, "C13": 0.17, "C15": 0.33, "N17": -1.01, "C18": 0.33, "C20": 0.02, "C24": 0.02, "C28": 0.01, "C32": 0.34, "C34": 0.02, "N38": -1.03, "C39": -0.28, "C40": 0.52, "N42": -1.04, "C43": 0.32, "C45": 0.02, "C49": 0.02}, "work_function_eV": {"clean": 4.79, "with_it": 3.45}, "d_band_centre_of_the_bonded_atoms_when_clean_eV": -1.11, "moment_of_the_cell_μB": 0.0, "largest_move_of_a_slab_atom_Å": 0.29, "poses_and_their_eV_above_it_on_the_structures_mesh": [["Co to 3 Co and 2 Si; N to 1 Co and 1 Si; N to 1 Co (×3); C to 1 Si", 0.0], ["Co to 3 Co and 2 Si; N to 1 Co and 1 Si; N to 1 Co (×3); C to 1 Co and 1 Si", 0.09], ["Co to 1 Co and 1 Si; C to 1 Co (×2); N to 1 Si (×3)", 0.13], ["Co to 2 Co and 3 Si; N to 1 Co and 1 Si; N to 1 Si (×3); C to 1 Co", 0.33], ["Co to 1 Co and 2 Si; C to 1 Co; N to 1 Co (×3); C to 1 Co and 1 Si", 0.41]], "structure_Å": "Co1 0.00 0.00 1.23; C2 -5.09 -1.68 2.65; H3 -5.55 -1.88 3.64; H4 -4.70 -2.62 2.25; H5 -5.90 -1.33 1.98; C6 -4.01 -0.63 2.83; H7 -3.31 -1.02 3.59; C8 -4.59 0.68 3.37; H9 -5.35 1.07 2.69; H10 -5.06 0.50 4.35; H11 -3.82 1.46 3.50; N12 -3.15 -0.38 1.61; C13 -1.82 0.04 2.09; H14 -1.89 0.98 2.65; C15 -0.97 -0.96 2.71; H16 -0.60 -0.82 3.73; N17 -0.82 -2.18 2.12; C18 -0.48 -3.30 3.05; H19 -0.49 -4.21 2.42; C20 0.91 -3.17 3.65; H21 1.13 -4.05 4.29; H22 1.00 -2.27 4.28; H23 1.66 -3.14 2.85; C24 -1.59 -3.45 4.09; H25 -1.62 -2.59 4.78; H26 -1.42 -4.35 4.70; H27 -2.57 -3.54 3.60; C28 3.28 2.17 3.33; H29 4.04 2.17 2.54; H30 3.79 2.17 4.31; H31 2.70 3.10 3.23; C32 2.41 0.91 3.21; H33 1.65 0.90 4.02; C34 3.27 -0.33 3.32; H35 3.68 -0.42 4.34; H36 4.12 -0.27 2.62; H37 2.71 -1.24 3.09; N38 1.67 0.94 1.92; C39 0.64 1.85 1.75; C40 0.16 2.90 2.59; H41 0.43 2.97 3.65; N42 -0.53 3.87 2.02; C43 -1.00 4.97 2.91; H44 -1.29 5.78 2.22; C45 -2.26 4.52 3.66; H46 -2.02 3.71 4.37; H47 -3.02 4.15 2.96; H48 -2.68 5.36 4.23; C49 0.10 5.49 3.83; H50 -0.26 6.40 4.33; H51 1.00 5.74 3.25; H52 0.37 4.78 4.62; Co(s) -1.47 0.18 -0.92; Si(s) 0.67 -0.82 -0.80; Si(s) 0.07 1.92 -0.05; Co(s) -0.78 -2.36 0.22; Co(s) 2.30 0.63 0.11; Si(s) -2.95 -1.33 0.06; Co(s) -3.96 0.85 0.03; Co(s) -0.89 3.98 0.10"}, "notes_on_the_results": {"doubts": ["It has a moment, but r²SCAN+rVV10 would make the whole slab a magnet. So that method ran without spin, and its energy includes rev-vdW-DF2's change with spin, of -0.00 eV."]}, "run_times": ["a search for a fragment's poses with the learned potential PET-MAD (180 atoms): 2,899 s on 16 vCPUs (AMD EPYC).", "relaxations with a learned potential, and not DFT (180 atoms): 49 s on one shared H100.", "rev-vdW-DF2 relaxation of a slab, 6 runs (128 to 180 atoms): 64 to 2,479 s each on 16 vCPUs (AMD EPYC, Intel Xeon).", "rev-vdW-DF2 single point on a slab, with a search for lower electronic states, 5 runs (128 to 180 atoms): 55 to 2,278 s each on 16 vCPUs (AMD EPYC, Intel Xeon).", "r²SCAN+rVV10 single point on a slab, with a search for lower electronic states, 2 runs (128 to 180 atoms): 196 to 389 s each on 16 vCPUs (AMD EPYC, Intel Xeon).", "optB88-vdW single point on a slab, with a search for lower electronic states, 2 runs (128 to 180 atoms): 63 to 3,419 s each on 16 vCPUs (AMD EPYC, Intel Xeon).", "RPBE single point on a slab, with a search for lower electronic states, 2 runs (128 to 180 atoms): 44 to 999 s each on 16 vCPUs (AMD EPYC).", "rev-vdW-DF2 force constants of an adsorbate by finite differences in the DFT code, 9 runs (180 atoms): 1,609 to 3,176 s each on 16 vCPUs (AMD EPYC, Intel Xeon)."]}